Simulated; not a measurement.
{"formula": "LaVO4", "space_group": "P2_1/c", "property": "the electronic and static permittivities, Born charges and optical vibrations at Γ", "method": {"name": "the dielectric response, starting from the crystal as relaxed in RPBE", "program": "our DFT code", "run_in": "RPBE", "as_run": ["Our DFT code calculated the response to a field and the vibrations at Γ by perturbation theory in RPBE, for the relaxed crystal. The k-mesh may be coarse for the vibrations. It wasn't refined further, since a small error in their forces would change the static permittivity by under 4%."], "by_quantity": ["birefringence: RPBE, of the electrons alone, at long wavelengths; in size", "refractive index: RPBE, of the electrons alone, at long wavelengths"], "in_general": "Perturbation theory gives the electronic permittivity and, except in most magnets, the Born charges. Where it can't take the ground state's functional, another stands in. Harmonic vibrations give the ions' part. Against measurements, r²SCAN's electronic permittivity was typically 5% off (HSE06's 2%), at worst 31% high or 66% low, and the top frequency 3%. Across 120 crystals, r²SCAN's static permittivity was typically 4% off below 20, and 21% above. Our DFT code gives the electrons' response and force constants. A repeat uses VASP. Our own scripts take slopes where runs give only forces or Berry phases, impose symmetry and sum rules, find the modes, and apply Gonze and Lee's formulas."}, "notes": ["Our DFT code calculated the response to a field and the vibrations at Γ by perturbation theory in RPBE, for the relaxed crystal. The k-mesh may be coarse for the vibrations. It wasn't refined further, since a small error in their forces would change the static permittivity by under 4%."], "values": {"electronic_permittivity": 4.35, "static_permittivity": 20.4, "refractive_index": 2.085, "birefringence": 0.172, "lowest_optical_vibration_at_Γ_in_cm⁻¹": 62, "highest_vibration_at_Γ_without_the_longitudinal_shift_in_cm⁻¹": 847, "highest_vibration_at_Γ_with_the_longitudinal_shift_in_cm⁻¹": 887}, "structure": {"cell": {"a": 6.826, "b": 7.413, "c": 8.585, "beta": 125.3}, "sites": [["La", "4e", 0.186, 0.1525, 0.2824], ["V", "4e", 0.3114, 0.6616, 0.1993], ["O", "4e", 0.1179, 0.6567, 0.6166], ["O", "4e", 0.1734, 0.0027, 0.7501], ["O", "4e", 0.3487, 0.5993, 0.0254], ["O", "4e", 0.3962, 0.2141, 0.1181]], "relaxed_in": "RPBE", "starting_structure": "a measured one from the Crystallography Open Database"}, "notes_on_the_results": {"notes": ["Electronic permittivity ε∞, with the ions held: 4.22 along b, and from 4.05 to 4.77 in the plane of a and c, with a mean of 4.35. Well below the gap and above the vibrations, the mean gives a refractive index of 2.085, and the birefringence is 0.172.", "Born charges in e, as means over directions: La +4.65 (principal values +4.27, +4.52 and +5.17), V +3.61 (principal values +3.04, +3.35 and +4.44), O1 −2.11 (principal values −3.61, −1.65 and −1.08), O2 −2.14 (principal values −3.74, −1.87 and −0.82), O3 −2.01 (principal values −3.67, −1.44 and −0.91), O4 −2.01 (principal values −3.47, −1.79 and −0.76).", "Static permittivity, with the ions free and the cell held: 19.2 along b, and from 18.2 to 23.9 in the plane of a and c, with a mean of 20.4. Of the 16.1 that the ions add to the mean, 4.39 comes from the vibration at 145 cm⁻¹ (kinetic energy 43% La, 42% O and 15% V), 2.26 from that at 119 cm⁻¹ (51% La, 32% O and 17% V) and 1.62 from that at 74 cm⁻¹ (62% La, 25% O and 14% V). The lowest vibration that adds 0.1 or more is at 71 cm⁻¹ (81% La and 13% O), and adds 0.51. The polar vibrations' mean frequency, weighted by what each adds and taken over inverse squares, is 119 cm⁻¹.", "Optical vibrations at Γ, without the longitudinal shift, run from 62 to 847 cm⁻¹, and number 69. The lowest one's kinetic energy is 85% La and 10% O, and the highest one's 79% O and 21% V. With the field that a long polar wave brings, the highest frequency in any direction is 887 cm⁻¹, and that vibration's kinetic energy is 67% O and 33% V."]}, "run_times": {"this_calculation": ["Our DFT code, RPBE DFPT Γ-point phonons, permittivity and Born charges with their ground state (24 atoms, 30 k-points, 30-point k-mesh for the density and further k-points of its own for the field's response): 65 s on 16 vCPUs (AMD EPYC)."]}}